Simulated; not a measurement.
{"formula": "V4FeRu5", "space_group": "P4/mmm", "property": "relaxed structure and formation energy", "method": {"name": "r²SCAN", "program": "dft", "known_error": "On magnetic metals in our tests, it missed measured formation enthalpies by 0.08 eV per atom and volumes by 2% on average. Its competing phases and elements may have used any of our builds. Put on one zero, their energies agreed within 0.13 meV per atom in nine of ten, but about one magnetic run in fifty ended in another state."}, "notes": ["A learned potential took the relaxation's first steps, and DFT finished it. No distortion of lower symmetry was looked for, except any that an order of spins or orbitals brings, so the crystal may be unstable against one.", "The hull is built from a list of measured and predicted phases of these elements, in the same method. Most of those were relaxed by a learned potential and then loosely by DFT, which in a few left the potential's cell as it was.", "In our tests the cohesive energies of 22 transition metals missed by 0.4 eV per atom on average, and a compound carries its elements' errors in proportion.", "The states at the Fermi level are averaged over about 0.1 eV.", "A label such as V1 counts that element's sites, in the structure's order.", "The formation energy is relative to bcc V, ferromagnetic bcc Fe and hcp Ru.", "Our list of phases has no other structure of this formula, so none was compared.", "r²SCAN puts the magnetic metals Cr, Fe and Co too low in energy beside many of their compounds, so one that has been made can seem unstable, most of all where that element is among its competing phases. In our tests, the formation energies of CoSb, Co₂P, Zr₂Co, HfCo₂, FeGe, FeSi and Cr₃Si lay about 0.1 to 0.2 eV per atom above measured ones, but those of Pt's alloys with Cr or Fe (CrPt₃, FePt, FePt₃ and Fe₃Pt) lay about as far below.", "r²SCAN can give a metal moments that are too large, or that the real one lacks, and can choose the wrong order."], "values": {"formation_energy_eV_per_atom": -0.277, "energy_above_hull_meV_per_atom": 8, "cohesive_energy_eV_per_atom": 5.76, "band_gap_eV": 0.0, "states_at_fermi_level_per_eV_per_atom": 0.89, "unenhanced_sommerfeld_coefficient_mJ_per_K2_per_mol_of_atoms": 2.11, "density_g_per_cm3": 9.5, "volume_Å3_per_atom": 13.37, "magnetic_order": "ferrimagnetic", "kind_of_order_is_decided_in_this_method": true, "net_moment_μB_per_formula_unit": 2.14, "dimensions_of_bonding": 3, "is_polar": false, "nearest_neighbours_Å": {"V–Ru": 2.53, "Fe–Ru": 2.61}, "neighbours": {"V1": "8 Ru (4 at 2.53 and 4 at 2.64 Å), 1 Fe at 2.89 Å and 5 V (4 at 3.00 and 1 at 3.04 Å)", "V2": "8 Ru (4 at 2.58 and 4 at 2.60 Å) and 6 V (5 at 3.00 and 1 at 3.04 Å)", "Fe": "8 Ru at 2.61 Å, 2 V at 2.89 Å and 4 Fe at 3.00 Å", "Ru1": "8 V at 2.60 Å and 6 Ru (2 at 2.97 and 4 at 3.00 Å)", "Ru2": "4 V at 2.53 Å, 4 Fe at 2.61 Å and 6 Ru (1 at 2.94, 4 at 3.00 and 1 at 3.04 Å)", "Ru3": "8 V (4 at 2.58 and 4 at 2.64 Å) and 6 Ru (1 at 2.94, 1 at 2.97 and 4 at 3.00 Å)"}, "lowest_mixture_of_other_formulas": [{"formula": "VFeRu2", "space_group": "Fm-3m", "share_of_atoms": 0.4, "formation_energy_eV_per_atom": -0.219, "structure_is_from": "the Materials Project"}, {"formula": "V5Ru3", "space_group": "Cmmm", "share_of_atoms": 0.3, "formation_energy_eV_per_atom": -0.367, "structure_is_from": "Alexandria"}, {"formula": "V3Ru5", "space_group": "Pbam", "share_of_atoms": 0.3, "formation_energy_eV_per_atom": -0.29, "structure_is_by_analogy": true}], "energy_above_that_mixture_meV_per_atom": 8}, "structure": {"cell": {"a": 3, "c": 14.861}, "sites": [["V", "2g", 0, 0, 0.1945], ["V", "2g", 0, 0, 0.399], ["Fe", "1a", 0, 0, 0], ["Ru", "1d", 0.5, 0.5, 0.5], ["Ru", "2h", 0.5, 0.5, 0.1022], ["Ru", "2h", 0.5, 0.5, 0.3004]], "relaxed_in": "r²SCAN", "before_relaxation": {"source": "a calculated one from the Alexandria database", "space_group": "P4/mmm", "cell": {"a": 3.016, "c": 14.935}, "sites": [["V", "2g", 0, 0, 0.193], ["V", "2g", 0, 0, 0.3983], ["Fe", "1a", 0, 0, 0], ["Ru", "1d", 0.5, 0.5, 0.5], ["Ru", "2h", 0.5, 0.5, 0.1021], ["Ru", "2h", 0.5, 0.5, 0.3]]}}, "run_times": {"relaxation_and_ground_state": ["The learned potential PET-OMat, first guess at the structure, which DFT may not use (10 atoms): 8 s on 4 vCPUs (AMD EPYC).", "r²SCAN single point, 6 runs (10 atoms): from 14 s (64 k-points, spin-polarised) to 49 s (288 k-points, spin-polarised, light settings) on 4 vCPUs (AMD EPYC), summing to 2.6 min.", "r²SCAN single point, 7 runs (spin-polarised): from 16 s (20 atoms, 144 k-points, light settings) to 1.9 min (40 atoms, 289 k-points) on 16 vCPUs (AMD EPYC), summing to 5.5 min.", "r²SCAN relaxation, with its SCF unconverged (10 atoms, 288 k-points, spin-polarised): 91 s on 16 vCPUs (AMD EPYC).", "r²SCAN relaxation (10 atoms, 288 k-points, spin-polarised, 7 steps): 7.8 min on 16 vCPUs (AMD EPYC).", "r²SCAN single point, 2 runs (20 atoms, 144 k-points, spin-polarised, light settings): 18 s to 7.8 min each on 16 vCPUs (AMD EPYC).", "r²SCAN relaxation, 4 runs (spin-polarised): from 19 s (10 atoms, 676 k-points, 4 steps) to 2.6 min (40 atoms, 169 k-points, 5 steps) on 16 vCPUs (AMD EPYC), summing to 4.3 min.", "r²SCAN single point with band energies (10 atoms, 676 k-points, bands at 169 k-points, spin-polarised): 22 s on 16 vCPUs (AMD EPYC).", "Together these used 7.5 vCPU-hours."]}}